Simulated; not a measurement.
{"subject": "4H-SiC with Sn on 2.08% of the Si sites (1.0×10²¹ cm⁻³)", "series": ["Dopants on 2.08% of the Si sites of 4H-SiC (1.0×10²¹ cm⁻³)", "Sn on Si in 4H-SiC"], "host": {"name": "4H-SiC", "space_group": "P6_3mc", "conventional_vectors_ang": {"a": [1.539, -2.665, 0.0], "b": [-3.078, 0.0, 0.0], "c": [0.0, 0.0, -10.077]}, "about": "Its lattice was relaxed beforehand in our DFT code, with r²SCAN.", "conduction_edge_at": "M", "valence_edge_at": "Γ"}, "cell": {"about": "One neutral dopant in a periodic cell with the undoped lattice, so the dopants form an ordered array, all of them substitutional, with no pairs, clusters or compensating defects. It doesn't show whether so much can be dissolved, or how much of it would be active in a real sample. In particular, one neutral dopant can't form a negative DX centre by taking another's electron.", "formula": "Si47C48Sn", "nearest_dopants_apart_ang": 10.1, "vectors_ang": [[0.0, 0.0, -10.077], [-9.233, -5.331, 0.0], [-9.233, 5.331, 0.0]]}, "structure": {"method": "r²SCAN in VASP 6.6.1 (our patched build), on a k-mesh of 3×3×3, through Γ, with our own optimiser. PBEsol first relaxed 12 starts with no symmetry in a cell of 72 atoms: the dopant on each of the 2 distinct sites, and on the best one or two, with its neighbours moved out or in, with a bond broken in either of two ways, and shaken. r²SCAN then relaxed the lowest few there, each with the symmetry that it nearly had, and the best once more with no symmetry and a bond stretched. The lowest, and up to three others that might be lower at this concentration, were then relaxed in this cell. A form with less symmetry is taken only if it's lower by about 0.03 eV. In r²SCAN, a dopant whose valence differs from the replaced atom's began with a moment, and unless one is given lost it, or was lower without it. A hybrid's own relaxation, which wasn't run, might trap a carrier that this leaves free.", "site": "Si 2b, beside 4 C (hexagonal)", "point_group": "3m", "keeps_the_site's_symmetry": true, "dopant's_move_ang": 0.0, "bonds_ang": ["C 2.088", "C 2.088", "C 2.088", "C 2.094"], "the_replaced_atom's_bonds_ang": ["C 1.886", "C 1.886", "C 1.886", "C 1.895"], "atoms_near_the_dopant_ang": ["Sn 0.000 0.000 0.000", "C 1.703 0.983 -0.701", "C -1.703 0.983 -0.701", "C 0.000 -1.966 -0.701", "C 0.000 0.000 2.094", "Si -3.122 0.015 -0.010", "Si 1.548 -2.712 -0.010", "Si -1.548 -2.712 -0.010", "Si 1.574 2.697 -0.010", "Si -1.574 2.697 -0.010", "Si 3.122 0.015 -0.010", "Si 1.556 0.898 2.563", "Si -1.556 0.898 2.563", "Si 0.000 -1.797 2.563", "Si 1.572 0.908 -2.554", "Si -1.572 0.908 -2.554", "Si 0.000 -1.815 -2.554", "C 3.069 -1.772 -0.633", "C -3.069 -1.772 -0.633", "C 0.000 3.544 -0.633", "C 1.538 -0.888 -3.140", "C -1.538 -0.888 -3.140", "C 0.000 1.776 -3.140", "C -3.077 0.004 1.890", "C 1.535 -2.667 1.890", "C -1.535 -2.667 1.890", "C 1.542 2.663 1.890", "C -1.542 2.663 1.890", "C 3.077 0.004 1.890"], "other_forms": [{"energy_over_it_eV": 0.05, "site": "Si 2a, beside 4 C (quasi-cubic)", "point_group": "3m", "keeps_the_site's_symmetry": true, "dopant's_move_ang": 0.01, "bonds_ang": ["C 2.087", "C 2.087", "C 2.087", "C 2.088"]}], "notes": ["Another site or form lies close, and the other methods might prefer it."]}, "lattice_strain": {"method": "r²SCAN in VASP 6.6.1 (our patched build): the doped cell's stress, less the undoped cell's and corrected for the plane waves' cutoff and the forces left on its atoms, over the host's stiffness. This is the strain that would free the cell, to first order, averaged over the dopant's orientations. It includes the free carriers' own effect. The bands below are at the undoped lattice, and the gap's further change is the undoped host's under this strain, in r²SCAN.", "known_error": "Against measured lattices, for 17 dopants in Si, Ge, diamond, GaAs, GaSb and two oxides, the median error in the strain over the dopants' density was 0.25 Å³, or 9%, with every sign right, which passed our check. In those oxides, Nb's in SrTiO₃ was 1% too large, and Sn's in In₂O₃ 37% too small. It has no layered host.", "mean_linear_strain_percent": 0.328, "by_axis_percent": {"across c": 0.329, "along c": 0.325}, "linear_strain_over_the_dopants'_density_ang3": 3.25, "gap's_further_change_eV": -0.004}, "bands": {"method": "Each method is a self-consistent run in VASP 6.6.1 (our patched build) on the structure above, with a Gaussian smearing of 0.08 eV and no spin–orbit coupling. Our own script unfolds its orbitals by projecting them on the host's Bloch states. A doped cell's band edge is where most of the weight of the host's edge state has gone, so the dopant's own states may lie in the gap beyond it. Where the dopant splits degenerate states, an edge or valley is the mean of those that fold onto one k-point of the cell. Changes are from the same cell with no dopant, and an edge's own shift is against the mean potential at the cores of the host's atoms beyond the dopant's neighbours. A share on an atom is that of the weight within all the atoms' spheres. Carriers count as free where over half of their orbital (or 35%, if that gives a whole number of them) lies on the host's few states nearest the edge, or nearly all on its nearest dozen, and the edge itself holds some. Two filled orbitals that share one such state evenly count as one. The plane waves reach 430 eV, with the PAW files C_GW, Si_GW and Sn_d. The array folds host states near the conduction edge onto each other, and the dopant's self-consistent potential mixes them. The scattering potential is the root-mean-square matrix element between those that first become nearly level, about 0.00 eV from the edge and 1.18 Å⁻¹ apart, times the cell's volume. Where a second band is nearly level at the same wavevector, the mean includes the element with it too, which may be zero by symmetry. In the Born approximation the rate of scattering between them goes as its square. It isn't a mobility, and says nothing of scattering between other states. It's left out where the dopant mixes them strongly with further levels.", "known_error": "For 11 isovalent dopants in tetrahedral hosts and In₂O₃, HSE06's change of gap, with the lattice free, always had the measured sign, and a median error of 0.02 eV, or 18% (15 to 34% in the meta-GGAs). It missed our check on the differences between one host's dopants. In our tests on F in ZnO and Al in Si, a cutoff of 620 eV with finer grids moved the meta-GGAs' change of gap, Fermi level and mass by at most 1%. For Al in 54 atoms of Si, a finer k-mesh moved HSE06's by 3%, 1% and under 1%. The array's shape matters. For 147 dopants in two shapes of cell, scaled to one concentration, r²SCAN's change of gap differed by a median of 0.012 eV (28% of it), and for one in ten by over 0.04 eV, or more than its own size.", "HSE06, a screened hybrid": {"k_mesh": "2×2×2, shifted off Γ", "spin": "It was run without spin.", "outcome": "It gives no free carriers.", "undoped_gap_eV": 3.136, "gap_change_eV": 0.01, "conduction_edge": {"shift_eV": 0.011, "weight_kept_percent": 98, "on_the_dopant_percent": 1.9}, "valence_edge": {"shift_eV": 0.001, "weight_kept_percent": 97, "on_the_dopant_percent": 1.5}, "gap_between_the_cell's_filled_and_empty_bands_at_the_k_points_run_eV": 3.116, "conduction_band_at_the_level_that_one_electron_for_each_dopant_would_reach": {"slope_over_the_undoped_band's": 1.0, "at_each_pair_of_k_points": [0.99, 1.01], "with_only_the_seven_nearest_put_down_to_the_array": 1.0, "with_the_array's_own_slowing": 1.0, "weight_kept_percent": 98, "on_the_dopant_percent": 1.2, "mostly_in_its_shell": "d", "on_the_replaced_atom_when_undoped_percent": 1.5}, "scattering_potential_for_electrons_eV_ang3": 17.0}, "r²SCAN, a meta-GGA": {"k_mesh": "5×5×5, through Γ", "spin": "It was run without spin.", "outcome": "It gives no free carriers.", "undoped_gap_eV": 2.605, "gap_change_eV": 0.011, "conduction_edge": {"shift_eV": 0.014, "weight_kept_percent": 98, "on_the_dopant_percent": 1.9}, "valence_edge": {"shift_eV": 0.002, "weight_kept_percent": 97, "on_the_dopant_percent": 1.5}, "gap_between_the_cell's_filled_and_empty_bands_at_the_k_points_run_eV": 2.586, "conduction_band_at_the_level_that_one_electron_for_each_dopant_would_reach": {"slope_over_the_undoped_band's": 1.0, "at_each_pair_of_k_points": [0.98, 1.01], "with_only_the_seven_nearest_put_down_to_the_array": 0.99, "with_the_array's_own_slowing": 1.0, "weight_kept_percent": 98, "on_the_dopant_percent": 1.3, "mostly_in_its_shell": "d", "on_the_replaced_atom_when_undoped_percent": 1.5}, "scattering_potential_for_electrons_eV_ang3": 17.0}, "TASK, a meta-GGA made for band gaps": {"k_mesh": "5×5×5, through Γ", "spin": "It was run without spin.", "outcome": "It gives no free carriers.", "undoped_gap_eV": 2.954, "gap_change_eV": 0.01, "conduction_edge": {"shift_eV": 0.014, "weight_kept_percent": 98, "on_the_dopant_percent": 2.1}, "valence_edge": {"shift_eV": 0.004, "weight_kept_percent": 97, "on_the_dopant_percent": 1.4}, "gap_between_the_cell's_filled_and_empty_bands_at_the_k_points_run_eV": 2.937, "conduction_band_at_the_level_that_one_electron_for_each_dopant_would_reach": {"slope_over_the_undoped_band's": 0.98, "at_each_pair_of_k_points": [0.97, 1.0], "with_only_the_seven_nearest_put_down_to_the_array": 0.98, "with_the_array's_own_slowing": 0.99, "weight_kept_percent": 97, "on_the_dopant_percent": 1.5, "mostly_in_its_shell": "d", "on_the_replaced_atom_when_undoped_percent": 1.5}, "scattering_potential_for_electrons_eV_ang3": 18.0}, "LAK, a meta-GGA made for gaps and bonding": {"k_mesh": "5×5×5, through Γ", "spin": "It was run without spin.", "outcome": "It gives no free carriers.", "undoped_gap_eV": 3.008, "gap_change_eV": 0.0, "conduction_edge": {"shift_eV": 0.008, "weight_kept_percent": 98, "on_the_dopant_percent": 2.1}, "valence_edge": {"shift_eV": 0.007, "weight_kept_percent": 97, "on_the_dopant_percent": 1.7}, "gap_between_the_cell's_filled_and_empty_bands_at_the_k_points_run_eV": 2.979, "conduction_band_at_the_level_that_one_electron_for_each_dopant_would_reach": {"slope_over_the_undoped_band's": 1.0, "at_each_pair_of_k_points": [0.99, 1.01], "with_only_the_seven_nearest_put_down_to_the_array": 0.99, "with_the_array's_own_slowing": 1.0, "weight_kept_percent": 98, "on_the_dopant_percent": 1.4, "mostly_in_its_shell": "d", "on_the_replaced_atom_when_undoped_percent": 1.6}, "scattering_potential_for_electrons_eV_ang3": 16.0}, "agreement": "The methods agree on the number of free carriers. At the undoped lattice the gap widens in HSE06 and r²SCAN, and changes by no more than 0.01 eV in TASK and LAK."}, "run_times": ["PBEsol relaxation of a doped cell in VASP, 12 runs (72 atoms): 131 to 378 s each on 8 vCPUs (AMD EPYC, Intel Xeon).", "r²SCAN relaxation of a doped cell in VASP, 4 runs (72 to 96 atoms): 578 to 1,208 s each on 16 vCPUs (AMD EPYC).", "r²SCAN relaxation of a doped cell in VASP (72 atoms): 1,198 s on 32 vCPUs (AMD EPYC).", "r²SCAN stress of the doped cell in VASP (96 atoms): 1,513 s on 32 vCPUs (AMD EPYC).", "r²SCAN stress of the undoped cell in VASP (96 atoms): 1,044 s on 32 vCPUs (AMD EPYC).", "r²SCAN bands of the doped cell in VASP (96 atoms): 1,062 s on 32 vCPUs (AMD EPYC).", "r²SCAN bands of the undoped cell in VASP (96 atoms): 635 s on 32 vCPUs (AMD EPYC).", "TASK bands of the doped cell in VASP (96 atoms): 726 s on 32 vCPUs (AMD EPYC).", "TASK bands of the undoped cell in VASP (96 atoms): 754 s on 32 vCPUs (AMD EPYC).", "LAK bands of the doped cell in VASP (96 atoms): 971 s on 32 vCPUs (AMD EPYC).", "LAK bands of the undoped cell in VASP (96 atoms): 668 s on 32 vCPUs (AMD EPYC).", "HSE06 bands of the doped cell in VASP (96 atoms): 2,361 s on 32 vCPUs (AMD EPYC).", "HSE06 bands of the undoped cell in VASP (96 atoms): 3,834 s on 32 vCPUs (AMD EPYC)."]}